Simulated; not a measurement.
{"series": "Permittivity and gap: rutile TiO₂ with 1 M for Ti and 2 Sb for Ti in 8 formula units, in the lowest arrangement found, stress-free", "what_changes": "M", "about": "These values are gathered from the members' own records, and the series may have further members that aren't given here. A pair of members is compared in the methods that have both. The methods disagree on it if two put it in opposite orders, each by more than any stated margin, and it's otherwise too close to tell if one is within that margin. Signs are counted likewise. A percentage is null where the mean size is within the margin. Agreement between methods doesn't show that they're right.", "quantities": [{"quantity": "1000 over the mean static permittivity", "methods_and_checks": ["DFT in VASP at 0 K, in small ordered cells, from structures that the learned potential PET-MAD proposed. Each functional has its own relaxations. A ferroelectric cell's permittivity is that of one frozen domain. So a dopant or strain that makes it more polar can lower it here, and yet raise it at room temperature, by bringing the Curie point nearer. No such permittivity has a check against measurements. Of the checks against measurements that bear on such cells, r²SCAN+rVV10 passed 1 and missed 3, as the members' records say. It missed the check of changes with doping and alloying. A doped cell is one arrangement in one shape of cell, either of which can decide the sign of a change. Undoped rutile TiO₂ is much too soft here. Its permittivity in r²SCAN+rVV10 is about 270 along a and 440 along c, against a measured 90 and 167 at room temperature, and 115 and 251 at 4 K (Samara and Peercy). So it probably turns polar too readily with strain or dopants. In PBEsol even the stress-free crystal distorts, by its vibration at (½, ½, ¼), which the real one doesn't."], "members": [{"member": "Be", "note": "As the cell repeats, its added Be and Sb atoms form an endless network of sites under 4.7 Å apart. By formal charges, its ions' shifts give a polarisation in µC/cm² of 28.2 in r²SCAN+rVV10, 29.4 in PBEsol and 28.4 in the LDA. Its own record lists a doubt.", "r²SCAN+rVV10": 27.5, "PBEsol": 25.7, "LDA": 28.5}, {"member": "Mg", "note": "As the cell repeats, its added Sb and Mg atoms form an endless network of sites under 4.7 Å apart. By formal charges, its ions' shifts give a polarisation in µC/cm² of 4.9 in r²SCAN+rVV10, 5.3 in PBEsol and 5 in the LDA. In PBEsol a direction is too flat to resolve, so the value may be as low as 0. Its own record lists a doubt.", "r²SCAN+rVV10": 11.0, "PBEsol": 0.8, "LDA": 12.7}, {"member": "Zn", "note": "As the cell repeats, its added Sb and Zn atoms form an endless network of sites under 4.7 Å apart. By formal charges, its ions' shifts give a polarisation in µC/cm² of 4.7 in r²SCAN+rVV10, 5.1 in PBEsol and 4.7 in the LDA. In PBEsol a direction is too flat to resolve, so the value may be as low as 0. Its own record lists a doubt.", "r²SCAN+rVV10": 9.4, "PBEsol": 0.8, "LDA": 12.4}], "agreement": {"margin": 0.4, "all methods": {"on_each_member's_sign": {"agree": 3, "disagree": 0}, "on_each_pair's_order": {"agree": 2, "disagree": 0, "too_close_to_tell": 1}}, "PBEsol against r²SCAN+rVV10": {"on_each_member's_sign": {"agree": 3, "disagree": 0}, "on_each_pair's_order": {"agree": 2, "disagree": 0, "too_close_to_tell": 1}, "mean_difference": -6.87, "mean_absolute_difference_as_percent_of_the_mean_size": 43.0, "mean_absolute_difference_in_changes_between_members_as_percent_of_their_mean_size": 46.4}, "LDA against r²SCAN+rVV10": {"on_each_member's_sign": {"agree": 3, "disagree": 0}, "on_each_pair's_order": {"agree": 2, "disagree": 0, "too_close_to_tell": 1}, "mean_difference": 1.9, "mean_absolute_difference_as_percent_of_the_mean_size": 11.9, "mean_absolute_difference_in_changes_between_members_as_percent_of_their_mean_size": 11.0}}}, {"quantity": "the permittivity between fields of ±1 MV/cm along the most polarisable axis", "methods_and_checks": ["DFT in VASP at 0 K, in small ordered cells, from structures that the learned potential PET-MAD proposed. Each functional has its own relaxations. Of the checks against measurements that bear on such cells, r²SCAN+rVV10 passed none and missed 1, as the members' records say. A doped cell is one arrangement in one shape of cell, either of which can decide the sign of a change."], "members": [{"member": "Be", "note": "As the cell repeats, its added Be and Sb atoms form an endless network of sites under 4.7 Å apart. Its own record lists a doubt.", "r²SCAN+rVV10": 38.5, "PBEsol": 41.1, "LDA": 37.1}, {"member": "Mg", "note": "As the cell repeats, its added Sb and Mg atoms form an endless network of sites under 4.7 Å apart. Its own record lists a doubt.", "r²SCAN+rVV10": 89.6, "PBEsol": 116.0, "LDA": 83.0}, {"member": "Zn", "note": "As the cell repeats, its added Sb and Zn atoms form an endless network of sites under 4.7 Å apart. Its own record lists a doubt.", "r²SCAN+rVV10": 96.2, "PBEsol": 121.0, "LDA": 85.2}], "agreement": {"margin": 2.6, "all methods": {"on_each_member's_sign": {"agree": 3, "disagree": 0}, "on_each_pair's_order": {"agree": 2, "disagree": 0, "too_close_to_tell": 1}}, "PBEsol against r²SCAN+rVV10": {"on_each_member's_sign": {"agree": 3, "disagree": 0}, "on_each_pair's_order": {"agree": 3, "disagree": 0}, "mean_difference": 17.9, "mean_absolute_difference_as_percent_of_the_mean_size": 24.0, "mean_absolute_difference_in_changes_between_members_as_percent_of_their_mean_size": 41.2}, "LDA against r²SCAN+rVV10": {"on_each_member's_sign": {"agree": 3, "disagree": 0}, "on_each_pair's_order": {"agree": 2, "disagree": 0, "too_close_to_tell": 1}, "mean_difference": -6.33, "mean_absolute_difference_as_percent_of_the_mean_size": 8.5, "mean_absolute_difference_in_changes_between_members_as_percent_of_their_mean_size": 16.6}}}, {"quantity": "the gap, in eV", "methods_and_checks": ["DFT in VASP at 0 K, in small ordered cells, from structures that the learned potential PET-MAD proposed. Each functional has its own relaxations, but for the hybrids and any G₀W₀, which are on the r²SCAN+rVV10 structures. Of the checks against measurements that bear on such cells, HSE06 passed 1 and missed none, as the members' records say. A doped cell is one arrangement in one shape of cell, either of which can decide the sign of a change."], "members": [{"member": "Be", "note": "As the cell repeats, its added Be and Sb atoms form an endless network of sites under 4.7 Å apart. Its own record lists a doubt.", "r²SCAN+rVV10": 2.35, "PBEsol": 1.84, "LDA": 1.89, "HSE06": 3.54, "dielectric-dependent hybrid": 3.55}, {"member": "Mg", "note": "As the cell repeats, its added Sb and Mg atoms form an endless network of sites under 4.7 Å apart. Its own record lists a doubt.", "r²SCAN+rVV10": 2.41, "PBEsol": 1.94, "LDA": 1.95, "HSE06": 3.67, "dielectric-dependent hybrid": 3.63}, {"member": "Zn", "note": "As the cell repeats, its added Sb and Zn atoms form an endless network of sites under 4.7 Å apart. Its own record lists a doubt.", "r²SCAN+rVV10": 2.41, "PBEsol": 1.94, "LDA": 1.94, "HSE06": 3.66, "dielectric-dependent hybrid": 3.55}], "agreement": {"margin": 0.02, "all methods": {"on_each_member's_sign": {"agree": 3, "disagree": 0}, "on_each_pair's_order": {"agree": 1, "disagree": 0, "too_close_to_tell": 2}}, "PBEsol against r²SCAN+rVV10": {"on_each_member's_sign": {"agree": 3, "disagree": 0}, "on_each_pair's_order": {"agree": 2, "disagree": 0, "too_close_to_tell": 1}, "mean_difference": -0.483, "mean_absolute_difference_as_percent_of_the_mean_size": 20.2, "mean_absolute_difference_in_changes_between_members_as_percent_of_their_mean_size": 66.7}, "LDA against r²SCAN+rVV10": {"on_each_member's_sign": {"agree": 3, "disagree": 0}, "on_each_pair's_order": {"agree": 2, "disagree": 0, "too_close_to_tell": 1}, "mean_difference": -0.463, "mean_absolute_difference_as_percent_of_the_mean_size": 19.4, "mean_absolute_difference_in_changes_between_members_as_percent_of_their_mean_size": 16.7}, "HSE06 against r²SCAN+rVV10": {"on_each_member's_sign": {"agree": 3, "disagree": 0}, "on_each_pair's_order": {"agree": 2, "disagree": 0, "too_close_to_tell": 1}, "mean_difference": 1.23, "mean_absolute_difference_as_percent_of_the_mean_size": 51.6, "mean_absolute_difference_in_changes_between_members_as_percent_of_their_mean_size": 116.7}, "dielectric-dependent hybrid against r²SCAN+rVV10": {"on_each_member's_sign": {"agree": 3, "disagree": 0}, "on_each_pair's_order": {"agree": 1, "disagree": 0, "too_close_to_tell": 2}, "mean_difference": 1.19, "mean_absolute_difference_as_percent_of_the_mean_size": 49.7, "mean_absolute_difference_in_changes_between_members_as_percent_of_their_mean_size": 133.3}}}]}